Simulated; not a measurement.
{"formula": "C7H14ClNO6", "space_group": "P-1", "property": "effective masses", "method": {"name": "r²SCAN+rVV10 without spin–orbit coupling or phonons, as the bare bands' conductivity masses, averaged over each edge's carriers at 300 K", "program": "The DFT code and BoltzTraP2 26.3.1"}, "notes": ["A carrier's mass is the harmonic mean over directions.", "The distance to the next band is the least at one k-point, among the states within 0.1 eV of the edge.", "A density-of-states mass gives the effective density of states at 300 K, and can lie under the conductivity mass where a band isn't parabolic.", "Values are capped at 50 mₑ. A heavier mass is only rough, and the interpolation's noise can make it far too light.", "Coordinates of k are in the reciprocal axes of the conventional cell.", "The remaining notes are on the crystal's structure and ground state.", "In a crystal of molecules, the gap in r²SCAN+rVV10 was typically 35 to 45% narrower than by G₀W₀ in our tests."], "caution": "Some of these results are doubtful; see the notes after them.", "values": {"electron_mass_mₑ": 26, "electron_masses_by_direction_mₑ": {"at 28° from the normal to the bc plane": 15, "at 11° from [101]": 29, "at 11° from the normal to the ac plane": "over 50"}, "electron_density_of_states_mass_mₑ": 15, "effective_density_of_conduction_states_at_300_K_per_cm3": 1.4e+21, "conduction_bottom_at": "zone-boundary point k = (0.5, 0.5, 0.5)", "distance_to_the_next_conduction_band_eV": 0.01, "hole_mass_mₑ": 24, "hole_masses_by_direction_mₑ": {"at 2° from a": 9.6, "at 3° from b": "over 50", "normal to the ab plane": "over 50"}, "hole_density_of_states_mass_mₑ": 13, "effective_density_of_valence_states_at_300_K_per_cm3": 1.2e+21, "valence_top_at": "zone-boundary point k = (0.5, 0, 0.5)", "distance_to_the_next_valence_band_eV": 0.01}, "structure": {"cell": {"a": 6.026, "b": 7.576, "c": 12.081, "alpha": 71.95, "beta": 85.87, "gamma": 84.57}, "sites": [["C", "2i", 0.0267, 0.0668, 0.2763], ["C", "2i", 0.1609, 0.8798, 0.2965], ["C", "2i", 0.1985, 0.3123, 0.9839], ["C", "2i", 0.2646, 0.1888, 0.102], ["C", "2i", 0.2652, 0.8511, 0.1837], ["C", "2i", 0.3303, 0.8479, 0.3909], ["C", "2i", 0.4747, 0.2409, 0.1404], ["H", "2i", 0.0431, 0.2736, 0.9602], ["H", "2i", 0.0765, 0.2599, 0.5774], ["H", "2i", 0.0849, 0.6015, 0.3561], ["H", "2i", 0.1791, 0.4563, 0.9844], ["H", "2i", 0.2262, 0.3645, 0.7218], ["H", "2i", 0.2216, 0.6671, 0.6785], ["H", "2i", 0.2447, 0.874, 0.4676], ["H", "2i", 0.331, 0.2999, 0.9201], ["H", "2i", 0.4024, 0.7044, 0.4131], ["H", "2i", 0.4485, 0.3816, 0.147], ["H", "2i", 0.392, 0.7647, 0.9248], ["H", "2i", 0.4616, 0.5779, 0.6606], ["H", "2i", 0.465, 0.9398, 0.3624], ["H", "2i", 0.4757, 0.8526, 0.7754], ["O", "2i", 0.0777, 0.2047, 0.1822], ["O", "2i", 0.1257, 0.9125, 0.6571], ["O", "2i", 0.1645, 0.2359, 0.7398], ["O", "2i", 0.2951, 1.0021, 0.0931], ["O", "2i", 0.312, 0.5492, 0.6949], ["O", "2i", 0.3115, 0.6982, 0.1745], ["N", "2i", 0, 0.7353, 0.3418], ["Cl", "2i", 0.2262, 0.3349, 0.4167]], "relaxed_in": "r²SCAN+rVV10", "starting_structure": "a measured one from the Crystallography Open Database"}, "ground_state": {"method": "r²SCAN+rVV10", "program": "dft", "energy_above_hull_meV_per_atom": 231, "magnetic_order": "none"}, "notes_on_the_results": {"notes": ["Electrons, whose edge lies at the zone-boundary point k = (0.5, 0.5, 0.5): 15.4 mₑ at 28° from the normal to the bc plane, 28.8 at 11° from [101] and 73 at 11° from the normal to the ac plane, with a harmonic mean of 26.5. Their density-of-states mass, with all bands and valleys, is 14.5 mₑ. At the edge's own wavevector, the next band lies 0.04 eV higher. Among the states within 0.1 eV of the edge, that vertical distance falls to about 0.01 eV.", "Holes, whose edge lies at the zone-boundary point k = (0.5, 0, 0.5): 9.55 mₑ at 2° from a, 52 at 3° from b and 350 normal to the ab plane, with a harmonic mean of 23.6. Their density-of-states mass, with all bands and valleys, is 13.2 mₑ. At the edge's own wavevector, the next band lies 0.15 eV lower. Among the states within 0.1 eV of the edge, that vertical distance falls to about 0.01 eV.", "HSE06 puts the valence top at zone-boundary point k = (0.5, 0, 0), so the holes' masses may differ from these.", "The remaining notes are on the crystal's structure and ground state.", "Its volume ends 5% smaller than in the measured structure from which it began. The calculation leaves out thermal and zero-point expansion."], "on_the_method": {"known_error": "We have no test on crystals of molecules or on bands as narrow as its electrons' and holes', whose masses depend strongly on the functional, and whose real carriers often hop as small polarons."}}, "run_times": {"this_property": ["r²SCAN+rVV10 single point with band energies, 5 runs (58 atoms, 24 k-points): from 8 s (bands at 2 k-points) to 60 s (bands at 320 k-points) on 16 vCPUs, summing to 3.0 min.", "BoltzTraP2, band interpolation and Boltzmann transport (58 atoms, 8 bands, 210 irreducible k-points): 4 s on 4 vCPUs (Intel Xeon).", "Together these used 47 vCPU-minutes."]}}